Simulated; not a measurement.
{"formula": "Ca2Ni2In", "space_group": "Cmmm", "property": "electric field gradients and quadrupole couplings", "method": {"name": "r²SCAN", "program": "our DFT code", "known_error": "In our tests on 74 crystals, none a known magnet or with a U, 83 quadrupole couplings lay typically 10% from the measured ones, but small ones can be far off, and in four salts with nearly degenerate d orbitals Fe's Mössbauer splittings were mostly 1.6 to 3 times too large."}, "notes": ["The gradients are for atoms at rest. Vzz is the tensor's principal value of largest size. A coupling is the size of eQVzz/h, for the isotope's tabulated quadrupole moment Q (Stone, IAEA, INDC(NDS)-0833, 2021).", "Spin–orbit coupling is left out, which can move the gradients at and beside In. In our tests it moved some heavy elements' by next to nothing, and Bi's in Bi₂Se₃ by over half.", "The gradient at Ni is less sure than the known error says. In our repeats of gradients over 0.3 × 10²¹ V/m² that passed our other checks, our DFT code's and VASP's sizes differed by over a quarter at 17 of 48 sites of Ni and 12 of 44 of Ir, against 4% of all others.", "The gradients are those of the magnetic state, whose order, uneven filling of the orbitals or slight distortion can give a site a gradient or an asymmetry that the structure's symmetry forbids. Where it makes a site's atoms differ, the largest is given. An NQR line leaves out the hyperfine field of that order, which would split it."], "caution": "Some of these results are doubtful; see the notes after them.", "values": {"sites": {"Ca": {"Vzz_1e21_V_per_m2": -1.97, "asymmetry": 0.77, "isotope": "43Ca", "quadrupole_coupling_size_MHz": 1.95, "highest_NQR_line_MHz": 0.391}, "Ni": {"Vzz_1e21_V_per_m2": 0.96, "asymmetry": 0.32, "isotope": "61Ni", "quadrupole_coupling_size_MHz": 3.77, "highest_NQR_line_MHz": 1.92}, "In": {"Vzz_1e21_V_per_m2": -14.9, "asymmetry": 0.19, "Vzz_axis": "along b (towards a neighbouring Ni)", "isotope": "115In", "quadrupole_coupling_size_MHz": 278, "highest_NQR_line_MHz": 46.2}}}, "structure": {"cell": {"a": 3.89, "b": 13.334, "c": 4.123}, "sites": [["Ca", "4i", 0, 0.138, 0], ["Ni", "4j", 0, 0.2978, 0.5], ["In", "2c", 0.5, 0, 0.5]], "relaxed_in": "r²SCAN", "starting_structure": "a calculated one from the Alexandria database"}, "ground_state": {"method": "r²SCAN", "program": "our DFT code", "energy_above_hull_meV_per_atom": 72, "magnetic_order": "ferromagnetic", "kind_of_order_is_decided_in_this_method": false}, "notes_on_the_results": {"notes": ["By Löwdin's projections, In's p orbital along the axis of Vzz holds 0.89 electrons, and the two across it 0.77 each on average. These counts move charge from anions to cations, so they compare only between sites with like neighbours, and to about 0.03 electron. In our tests an imbalance of under 0.2 electron followed the gradient poorly.", "At Ca and Ni, a coarser mesh of k-points may change the gradient by up to a quarter, or by 0.04 × 10²¹ V/m² where it is small.", "The remaining notes are on the crystal's structure and ground state.", "Another structure of this formula, one built by analogy with a form of Ca₂Pd₂In, in space group C2/c, lies 39 meV per atom below the crystal.", "DFT often gives a metal weak moments that the real one lacks, so this one's may not be real."]}, "run_times": {"this_property": ["Our DFT code, r²SCAN single point with electric field gradients, 2 runs (5 atoms, spin-polarised): 47 s (1,728 k-points) and 76 s (3,600 k-points) on 16 vCPUs (Intel Xeon).", "Our DFT code, r²SCAN single point (5 atoms, 864 k-points, spin-polarised): 3.3 min on 4 vCPUs (Intel Xeon).", "Together these used 46 vCPU-minutes."]}}